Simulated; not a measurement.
{"material": "amorphous Zr₀.₉La₀.₁O₁.₉₅ on GaN", "family": "amorphous insulators on GaN and silicon carbide", "design": {"channel": "GaN", "host": "Zr", "guest": "La", "share": 0.1, "nitrogen": 0}, "what": "one periodic stack of amorphous Zr₀.₉La₀.₁O₁.₉₅ and GaN(0001), with two interfaces", "formula": "Ga120La4Zr32H18N120O79", "method": "Quenched from the melt with the learned potential PET-MAD, and partly relaxed in r²SCAN with the channel's inner planes held. The barriers use this stack's line-up, HSE06 edges for the channel, and dielectric-dependent PBE0 edges for the vibrating glass. The channel is two mirrored halves, whose backs are capped with hydrogen and face each other across a gap.", "check_against_measurements": {"summary": "Barriers for holes were compared with 18 photoemission values from three groups, mostly of simple oxides on GaN. A change of insulator within one group's values was 0.63 eV off, against 1.03 eV for predicting no change, but among the metal oxides alone it was hardly better than predicting no change. Barriers for electrons failed the same check (1.6 eV off, no better than no change), and oxynitrides, the interface's own dipole and the other properties are unchecked.", "properties": {"barrier for holes": {"bar": "missed, with an error in a change of 0.63 eV, where 0.5 was allowed and predicting no change gives 1.03", "least_change_taken_as_resolved": "0.65 eV"}}, "failed": {"barrier for electrons": "an error in a change of 1.63 eV, against a bar of 0.50 and 1.60 for predicting no change"}}, "known_limit": "Against 12 measured cases on GaN and SiC, ten of this method's conduction edges were within about 0.8 eV, as often high as low. MgO's was about 3 eV too low, and that of an oxide of Al and Ti 1.5 eV too high. So a change in the barrier for electrons between insulators was no better than predicting none.", "caveats": ["By our own rule, a cell is partly crystallised if its cations' strongest Bragg peak is over half a perfect crystal's. Glassy ones have 0.15 to 0.4 of it, and some lie between.", "The hybrid's gaps of these glasses can miss those of real films by about 2 eV either way. Silica's is 9.9 eV against a measured 8.9 (Afanas'ev and Stesmans, 2000), and MgO's barriers on GaN are 2.3 eV for holes and 0.1 for electrons, against a measured 1.2 and 2.8 (Supardan and colleagues, 2019)."], "against_photoemission": "This very pair wasn't compared. In the check's ZrO₂ on GaN, the insulator's conduction edge over the channel's valence edge is 0.32 eV below one group's measured value, and the barrier for holes is 0.75 eV above one group's measured value. This design may miss by another amount.", "quench_ps": 13.8, "partly_crystallised": false, "strongest_bragg_peak_of_the_cations": 0.311, "barriers_ev": {"electrons": 1.101, "holes": 1.313}, "r2scan_gap_at_one_k_point_ev": 2.363, "largest_force_left_ev_angstrom": 0.083, "structure_from_learned_potential": {"lattice_angstrom": [[9.567, 5.524, 0.0], [-9.567, 5.524, 0.0], [0.0, 0.0, 45.231]], "sites_fractional": [["Ga", 0.0111, 0.5069, 0.6185], ["Ga", 0.1692, 0.8335, 0.6185], ["Ga", 0.0047, 0.006, 0.6199], ["Ga", 0.1712, 0.3391, 0.6207], ["Ga", 0.3418, 0.6722, 0.6203], ["Ga", 0.3326, 0.1636, 0.6187], ["Ga", 0.5028, 0.5033, 0.6201], ["Ga", 0.6714, 0.8358, 0.6215], ["Ga", 0.5052, 0.0039, 0.6241], ["Ga", 0.6646, 0.3324, 0.6178], ["Ga", 0.8392, 0.6704, 0.6218], ["Ga", 0.8346, 0.1705, 0.6217], ["N", 0.1762, 0.6702, 0.6046], ["N", 0.3403, 0.0009, 0.606], ["N", 0.1693, 0.1717, 0.606], ["N", 0.3372, 0.5033, 0.6062], ["N", 0.5069, 0.8393, 0.6074], ["N", 0.4988, 0.3357, 0.6055], ["N", 0.6707, 0.6686, 0.6069], ["N", 0.8351, 0.0036, 0.607], ["N", 0.6685, 0.1668, 0.6065], ["N", 0.8375, 0.5022, 0.6072], ["N", 0.0017, 0.8375, 0.6059], ["N", 0.0018, 0.3342, 0.6063], ["Ga", 0.1684, 0.6672, 0.5622], ["Ga", 0.3352, 1.0, 0.5631], ["Ga", 0.1668, 0.1674, 0.5629], ["Ga", 0.3336, 0.5004, 0.563], ["Ga", 0.501, 0.8348, 0.5637], ["Ga", 0.4994, 0.3338, 0.5625], ["Ga", 0.6674, 0.6672, 0.5634], ["Ga", 0.8333, 0.0004, 0.5635], ["Ga", 0.6665, 0.1653, 0.5633], ["Ga", 0.8342, 0.5009, 0.5632], ["Ga", 0.9998, 0.8338, 0.563], ["Ga", 0.9998, 0.3327, 0.5631], ["N", 0.0, 0.5, 0.5488], ["N", 0.1667, 0.8333, 0.5488], ["N", 0.0, 0.0, 0.5488], ["N", 0.1667, 0.3333, 0.5488], ["N", 0.3333, 0.6667, 0.5488], ["N", 0.3333, 0.1667, 0.5488], ["N", 0.5, 0.5, 0.5488], ["N", 0.6667, 0.8333, 0.5488], ["N", 0.5, 0.0, 0.5488], ["N", 0.6667, 0.3333, 0.5488], ["N", 0.8333, 0.6667, 0.5488], ["N", 0.8333, 0.1667, 0.5488], ["Ga", 0.0, 0.5, 0.5055], ["Ga", 0.1667, 0.8333, 0.5055], ["Ga", 0.0, 0.0, 0.5055], ["Ga", 0.1667, 0.3333, 0.5055], ["Ga", 0.3333, 0.6667, 0.5055], ["Ga", 0.3333, 0.1667, 0.5055], ["Ga", 0.5, 0.5, 0.5055], ["Ga", 0.6667, 0.8333, 0.5055], ["Ga", 0.5, 0.0, 0.5055], ["Ga", 0.6667, 0.3333, 0.5055], ["Ga", 0.8333, 0.6667, 0.5055], ["Ga", 0.8333, 0.1667, 0.5055], ["N", 0.1667, 0.6667, 0.4913], ["N", 0.3333, 1.0, 0.4913], ["N", 0.1667, 0.1667, 0.4913], ["N", 0.3333, 0.5, 0.4913], ["N", 0.5, 0.8333, 0.4913], ["N", 0.5, 0.3333, 0.4913], ["N", 0.6667, 0.6667, 0.4913], ["N", 0.8333, 1.0, 0.4913], ["N", 0.6667, 0.1667, 0.4913], ["N", 0.8333, 0.5, 0.4913], ["N", 0.0, 0.8333, 0.4913], ["N", 1.0, 0.3333, 0.4913], ["Ga", 0.1667, 0.6667, 0.4481], ["Ga", 0.3333, 1.0, 0.4481], ["Ga", 0.1667, 0.1667, 0.4481], ["Ga", 0.3333, 0.5, 0.4481], ["Ga", 0.5, 0.8333, 0.4481], ["Ga", 0.5, 0.3333, 0.4481], ["Ga", 0.6667, 0.6667, 0.4481], ["Ga", 0.8333, 1.0, 0.4481], ["Ga", 0.6667, 0.1667, 0.4481], ["Ga", 0.8333, 0.5, 0.4481], ["Ga", 0.0, 0.8333, 0.4481], ["Ga", 1.0, 0.3333, 0.4481], ["N", 0.0, 0.5, 0.4339], ["N", 0.1667, 0.8333, 0.4339], ["N", 0.0, 0.0, 0.4339], ["N", 0.1667, 0.3333, 0.4339], ["N", 0.3333, 0.6667, 0.4339], ["N", 0.3333, 0.1667, 0.4339], ["N", 0.5, 0.5, 0.4339], ["N", 0.6667, 0.8333, 0.4339], ["N", 0.5, 0.0, 0.4339], ["N", 0.6667, 0.3333, 0.4339], ["N", 0.8333, 0.6667, 0.4339], ["N", 0.8333, 0.1667, 0.4339], ["Ga", 0.0, 0.5, 0.3906], ["Ga", 0.1667, 0.8333, 0.3906], ["Ga", 0.0, 0.0, 0.3906], ["Ga", 0.1667, 0.3333, 0.3906], ["Ga", 0.3333, 0.6667, 0.3906], ["Ga", 0.3333, 0.1667, 0.3906], ["Ga", 0.5, 0.5, 0.3906], ["Ga", 0.6667, 0.8333, 0.3906], ["Ga", 0.5, 0.0, 0.3906], ["Ga", 0.6667, 0.3333, 0.3906], ["Ga", 0.8333, 0.6667, 0.3906], ["Ga", 0.8333, 0.1667, 0.3906], ["N", 0.1667, 0.6667, 0.3765], ["N", 0.3333, 1.0, 0.3765], ["N", 0.1667, 0.1667, 0.3765], ["N", 0.3333, 0.5, 0.3765], ["N", 0.5, 0.8333, 0.3765], ["N", 0.5, 0.3333, 0.3765], ["N", 0.6667, 0.6667, 0.3765], ["N", 0.8333, 1.0, 0.3765], ["N", 0.6667, 0.1667, 0.3765], ["N", 0.8333, 0.5, 0.3765], ["N", 0.0, 0.8333, 0.3765], ["N", 1.0, 0.3333, 0.3765], ["H", 0.3333, 1.0, 0.3539], ["H", 0.1667, 0.1667, 0.3539], ["H", 0.3333, 0.5, 0.3539], ["H", 0.5, 0.8333, 0.3539], ["H", 0.6667, 0.6667, 0.3539], ["H", 0.6667, 0.1667, 0.3539], ["H", 0.8333, 0.5, 0.3539], ["H", 0.0, 0.8333, 0.3539], ["H", 1.0, 0.3333, 0.3539], ["Ga", 0.0023, 0.5037, 0.0009], ["Ga", 0.17, 0.8377, 0.0031], ["Ga", 0.0074, 0.0045, 0.0035], ["Ga", 0.1718, 0.3382, 0.0002], ["Ga", 0.3362, 0.67, 0.0008], ["Ga", 0.3358, 0.1692, 0.9995], ["Ga", 0.5024, 0.5064, 0.9975], ["Ga", 0.6707, 0.8389, 0.0012], ["Ga", 0.5038, 0.0052, 0.9991], ["Ga", 0.6715, 0.3386, 0.9984], ["Ga", 0.8342, 0.6705, 0.9991], ["Ga", 0.839, 0.1764, 0.0001], ["N", 0.169, 0.669, 0.0149], ["N", 0.3382, 0.0055, 0.0147], ["N", 0.1731, 0.1723, 0.0152], ["N", 0.3385, 0.5053, 0.0142], ["N", 0.5033, 0.8387, 0.0139], ["N", 0.5035, 0.3387, 0.0124], ["N", 0.667, 0.6705, 0.0139], ["N", 0.838, 0.0073, 0.0141], ["N", 0.6713, 0.1728, 0.0137], ["N", 0.8354, 0.5037, 0.0139], ["N", 0.9999, 0.8335, 0.0153], ["N", 0.0054, 0.3388, 0.0144], ["Ga", 0.167, 0.6664, 0.0578], ["Ga", 0.3347, 0.0015, 0.0576], ["Ga", 0.1685, 0.1681, 0.0579], ["Ga", 0.3347, 0.5007, 0.0571], ["Ga", 0.5003, 0.8343, 0.0572], ["Ga", 0.5008, 0.3345, 0.0563], ["Ga", 0.6662, 0.6664, 0.057], ["Ga", 0.8336, 0.0012, 0.0575], ["Ga", 0.6673, 0.1678, 0.0569], ["Ga", 0.8332, 0.5002, 0.057], ["Ga", 0.9992, 0.8323, 0.058], ["Ga", 0.001, 0.3339, 0.0574], ["N", 0.0, 0.5, 0.0716], ["N", 0.1667, 0.8333, 0.0716], ["N", 0.0, 0.0, 0.0716], ["N", 0.1667, 0.3333, 0.0716], ["N", 0.3333, 0.6667, 0.0716], ["N", 0.3333, 0.1667, 0.0716], ["N", 0.5, 0.5, 0.0716], ["N", 0.6667, 0.8333, 0.0716], ["N", 0.5, 0.0, 0.0716], ["N", 0.6667, 0.3333, 0.0716], ["N", 0.8333, 0.6667, 0.0716], ["N", 0.8333, 0.1667, 0.0716], ["Ga", 0.0, 0.5, 0.1148], ["Ga", 0.1667, 0.8333, 0.1148], ["Ga", 0.0, 0.0, 0.1148], ["Ga", 0.1667, 0.3333, 0.1148], ["Ga", 0.3333, 0.6667, 0.1148], ["Ga", 0.3333, 0.1667, 0.1148], ["Ga", 0.5, 0.5, 0.1148], ["Ga", 0.6667, 0.8333, 0.1148], ["Ga", 0.5, 0.0, 0.1148], ["Ga", 0.6667, 0.3333, 0.1148], ["Ga", 0.8333, 0.6667, 0.1148], ["Ga", 0.8333, 0.1667, 0.1148], ["N", 0.1667, 0.6667, 0.129], ["N", 0.3333, 1.0, 0.129], ["N", 0.1667, 0.1667, 0.129], ["N", 0.3333, 0.5, 0.129], ["N", 0.5, 0.8333, 0.129], ["N", 0.5, 0.3333, 0.129], ["N", 0.6667, 0.6667, 0.129], ["N", 0.8333, 1.0, 0.129], ["N", 0.6667, 0.1667, 0.129], ["N", 0.8333, 0.5, 0.129], ["N", 0.0, 0.8333, 0.129], ["N", 1.0, 0.3333, 0.129], ["Ga", 0.1667, 0.6667, 0.1723], ["Ga", 0.3333, 1.0, 0.1723], ["Ga", 0.1667, 0.1667, 0.1723], ["Ga", 0.3333, 0.5, 0.1723], ["Ga", 0.5, 0.8333, 0.1723], ["Ga", 0.5, 0.3333, 0.1723], ["Ga", 0.6667, 0.6667, 0.1723], ["Ga", 0.8333, 1.0, 0.1723], ["Ga", 0.6667, 0.1667, 0.1723], ["Ga", 0.8333, 0.5, 0.1723], ["Ga", 0.0, 0.8333, 0.1723], ["Ga", 1.0, 0.3333, 0.1723], ["N", 0.0, 0.5, 0.1864], ["N", 0.1667, 0.8333, 0.1864], ["N", 0.0, 0.0, 0.1864], ["N", 0.1667, 0.3333, 0.1864], ["N", 0.3333, 0.6667, 0.1864], ["N", 0.3333, 0.1667, 0.1864], ["N", 0.5, 0.5, 0.1864], ["N", 0.6667, 0.8333, 0.1864], ["N", 0.5, 0.0, 0.1864], ["N", 0.6667, 0.3333, 0.1864], ["N", 0.8333, 0.6667, 0.1864], ["N", 0.8333, 0.1667, 0.1864], ["Ga", 0.0, 0.5, 0.2297], ["Ga", 0.1667, 0.8333, 0.2297], ["Ga", 0.0, 0.0, 0.2297], ["Ga", 0.1667, 0.3333, 0.2297], ["Ga", 0.3333, 0.6667, 0.2297], ["Ga", 0.3333, 0.1667, 0.2297], ["Ga", 0.5, 0.5, 0.2297], ["Ga", 0.6667, 0.8333, 0.2297], ["Ga", 0.5, 0.0, 0.2297], ["Ga", 0.6667, 0.3333, 0.2297], ["Ga", 0.8333, 0.6667, 0.2297], ["Ga", 0.8333, 0.1667, 0.2297], ["N", 0.1667, 0.6667, 0.2438], ["N", 0.3333, 1.0, 0.2438], ["N", 0.1667, 0.1667, 0.2438], ["N", 0.3333, 0.5, 0.2438], ["N", 0.5, 0.8333, 0.2438], ["N", 0.5, 0.3333, 0.2438], ["N", 0.6667, 0.6667, 0.2438], ["N", 0.8333, 1.0, 0.2438], ["N", 0.6667, 0.1667, 0.2438], ["N", 0.8333, 0.5, 0.2438], ["N", 0.0, 0.8333, 0.2438], ["N", 1.0, 0.3333, 0.2438], ["H", 0.3333, 1.0, 0.2664], ["H", 0.1667, 0.1667, 0.2664], ["H", 0.3333, 0.5, 0.2664], ["H", 0.5, 0.8333, 0.2664], ["H", 0.6667, 0.6667, 0.2664], ["H", 0.6667, 0.1667, 0.2664], ["H", 0.8333, 0.5, 0.2664], ["H", 0.0, 0.8333, 0.2664], ["H", 1.0, 0.3333, 0.2664], ["O", 0.1296, 0.2239, 0.7239], ["O", 0.0304, 0.133, 0.8042], ["Zr", 0.4941, 0.5275, 0.8616], ["O", 0.5005, 0.5106, 0.9557], ["O", 0.1604, 0.2537, 0.8565], ["Zr", 0.9537, 0.7565, 0.8795], ["O", 0.3328, 0.6791, 0.9598], ["Zr", 0.1823, 0.8583, 0.8086], ["O", 0.4664, 0.3551, 0.8407], ["O", 0.3456, 0.4762, 0.8987], ["O", 0.2547, 0.1809, 0.7698], ["O", 0.4883, 0.4479, 0.7543], ["O", 0.0885, 0.5216, 0.9053], ["O", 0.0459, 0.5281, 0.6587], ["Zr", 0.1948, 0.5495, 0.6872], ["O", 0.8427, 0.5137, 0.9072], ["O", 0.8348, 0.1775, 0.6637], ["O", 0.6361, 0.3181, 0.6582], ["O", 0.1426, 0.4588, 0.7644], ["O", 0.7449, 0.9034, 0.8002], ["Zr", 0.3908, 0.8167, 0.7441], ["O", 0.7356, 0.3151, 0.8456], ["Zr", 0.3336, 0.8888, 0.8745], ["O", 0.4974, 0.0891, 0.8659], ["O", 0.3113, 0.0832, 0.8203], ["O", 0.8768, 0.1492, 0.7604], ["Zr", 0.8608, 0.0195, 0.9416], ["O", 0.298, 0.9226, 0.7695], ["Zr", 0.1588, 0.4279, 0.8763], ["Zr", 0.537, 0.8305, 0.8241], ["O", 0.0174, 0.0066, 0.9627], ["Zr", 0.6849, 0.5146, 0.9302], ["O", 0.6316, 0.0463, 0.8209], ["O", 0.8622, 0.6308, 0.8432], ["O", 0.4835, 0.0175, 0.7299], ["Zr", 0.6914, 0.543, 0.7455], ["O", 0.4059, 0.7249, 0.7848], ["Zr", 0.6644, 0.0415, 0.6975], ["O", 0.5026, 0.3328, 0.9141], ["O", 0.7034, 0.2048, 0.9084], ["O", 0.1401, 0.84, 0.8555], ["Zr", 0.902, 0.4792, 0.8249], ["Zr", 0.9896, 0.0818, 0.878], ["O", 0.3425, 0.8235, 0.8308], ["O", 0.8642, 0.1906, 0.9584], ["O", 0.6364, 0.6198, 0.8964], ["Zr", 0.4803, 0.319, 0.6812], ["O", 0.2887, 0.4081, 0.7979], ["Zr", 0.1735, 0.681, 0.9368], ["La", 0.8361, 0.4422, 0.6868], ["O", 0.0246, 0.3866, 0.7081], ["O", 0.3795, 0.1906, 0.7171], ["Zr", 0.2261, 0.5602, 0.8045], ["Zr", 0.4134, 0.136, 0.7571], ["Zr", 0.2838, 0.3814, 0.7503], ["Zr", 0.8715, 0.8434, 0.6867], ["O", 0.6899, 0.8656, 0.9596], ["Zr", 0.5181, 0.1623, 0.9299], ["O", 0.9581, 0.9107, 0.9093], ["Zr", 0.8172, 0.7706, 0.815], ["Zr", 0.9195, 0.3493, 0.7487], ["Zr", 0.6939, 0.0959, 0.8706], ["O", 0.1002, 0.7851, 0.9098], ["Zr", 0.15, 0.9747, 0.9322], ["O", 0.37, 0.6642, 0.6617], ["O", 0.1655, 0.3517, 0.662], ["O", 0.8462, 0.6769, 0.6627], ["O", 0.0097, 0.5066, 0.9595], ["O", 0.0235, 0.8888, 0.7155], ["O", 0.3292, 0.1517, 0.6593], ["O", 0.3327, 0.7566, 0.9049], ["O", 0.1992, 0.3413, 0.9607], ["O", 0.8469, 0.0121, 0.7073], ["La", 0.2552, 0.9522, 0.6929], ["O", 0.0158, 0.8721, 0.7959], ["O", 0.9928, 0.2682, 0.9002], ["O", 0.8723, 0.3343, 0.7944], ["O", 0.3394, 0.5687, 0.8457], ["O", 0.0888, 0.6427, 0.8016], ["O", 0.5144, 0.0294, 0.9592], ["O", 0.6154, 0.6947, 0.8362], ["O", 0.9253, 0.8984, 0.8538], ["O", 0.239, 0.7189, 0.7155], ["O", 0.347, 0.5279, 0.7144], ["O", 0.1695, 0.838, 0.9625], ["O", 0.5455, 0.8309, 0.717], ["O", 0.6783, 0.8228, 0.6632], ["Zr", 0.8992, 0.3698, 0.9246], ["Zr", 0.2298, 0.2201, 0.8156], ["O", 0.5246, 0.0082, 0.6653], ["O", 0.1623, 0.8181, 0.6576], ["O", 0.8717, 0.1352, 0.8494], ["O", 0.1639, 0.1532, 0.9101], ["O", 0.7048, 0.6942, 0.716], ["Zr", 0.529, 0.669, 0.6903], ["La", 0.0001, 0.0223, 0.7539], ["La", 0.5121, 0.7266, 0.9241], ["O", 0.0026, 0.0243, 0.6613], ["O", 0.8038, 0.6541, 0.9596], ["O", 0.3335, 0.0167, 0.9103], ["O", 0.8587, 0.493, 0.7414], ["O", 0.7547, 0.2258, 0.7177], ["O", 0.7598, 0.6164, 0.7868], ["Zr", 0.5324, 0.2176, 0.8298], ["O", 0.3312, 0.1612, 0.9577], ["O", 0.5632, 0.2413, 0.7859], ["O", 0.5493, 0.8826, 0.869], ["O", 0.0649, 0.4653, 0.8409], ["Zr", 0.321, 0.326, 0.9321], ["Zr", 0.0108, 0.195, 0.6866], ["Zr", 0.8379, 0.1255, 0.8037], ["O", 0.635, 0.4134, 0.7103], ["O", 0.7886, 0.0066, 0.9005], ["O", 0.5005, 0.4986, 0.6626], ["O", 0.6782, 0.3431, 0.9567]]}, "structure_after_r2scan": {"lattice_angstrom": [[9.567, 5.524, 0.0], [-9.567, 5.524, 0.0], [0.0, 0.0, 45.231]], "sites_fractional": [["Ga", 0.0062, 0.5017, 0.6187], ["Ga", 0.167, 0.829, 0.6184], ["Ga", 0.0003, 0.0002, 0.6203], ["Ga", 0.166, 0.3332, 0.6209], ["Ga", 0.3364, 0.6665, 0.6207], ["Ga", 0.3282, 0.1582, 0.6186], ["Ga", 0.4984, 0.4978, 0.6202], ["Ga", 0.666, 0.8297, 0.6217], ["Ga", 0.5011, 0.9987, 0.6238], ["Ga", 0.66, 0.3271, 0.6176], ["Ga", 0.8352, 0.6656, 0.6214], ["Ga", 0.8301, 0.165, 0.6217], ["N", 0.1718, 0.6645, 0.6046], ["N", 0.3372, 0.9968, 0.6057], ["N", 0.1648, 0.1664, 0.6061], ["N", 0.3328, 0.4982, 0.6064], ["N", 0.502, 0.8333, 0.6075], ["N", 0.4945, 0.3309, 0.6053], ["N", 0.6665, 0.6638, 0.6069], ["N", 0.8308, 0.9979, 0.6072], ["N", 0.6648, 0.1622, 0.6063], ["N", 0.8334, 0.4975, 0.607], ["N", 0.9993, 0.8332, 0.606], ["N", 0.9977, 0.3294, 0.6063], ["Ga", 0.168, 0.6665, 0.5623], ["Ga", 0.335, 0.9996, 0.563], ["Ga", 0.1662, 0.1669, 0.563], ["Ga", 0.333, 0.4998, 0.5632], ["Ga", 0.5003, 0.834, 0.5639], ["Ga", 0.4988, 0.3334, 0.5625], ["Ga", 0.6668, 0.6666, 0.5635], ["Ga", 0.8327, 0.9997, 0.5637], ["Ga", 0.6662, 0.1648, 0.5632], ["Ga", 0.8337, 0.5004, 0.5632], ["Ga", 0.9996, 0.8335, 0.5631], ["Ga", 0.9994, 0.3322, 0.5632], ["N", 0.0, 0.5, 0.5488], ["N", 0.1667, 0.8333, 0.5488], ["N", 0.0, 0.0, 0.5488], ["N", 0.1667, 0.3333, 0.5488], ["N", 0.3333, 0.6667, 0.5488], ["N", 0.3333, 0.1667, 0.5488], ["N", 0.5, 0.5, 0.5488], ["N", 0.6667, 0.8333, 0.5488], ["N", 0.5, 0.0, 0.5488], ["N", 0.6667, 0.3333, 0.5488], ["N", 0.8333, 0.6667, 0.5488], ["N", 0.8333, 0.1667, 0.5488], ["Ga", 0.0, 0.5, 0.5055], ["Ga", 0.1667, 0.8333, 0.5055], ["Ga", 0.0, 0.0, 0.5055], ["Ga", 0.1667, 0.3333, 0.5055], ["Ga", 0.3333, 0.6667, 0.5055], ["Ga", 0.3333, 0.1667, 0.5055], ["Ga", 0.5, 0.5, 0.5055], ["Ga", 0.6667, 0.8333, 0.5055], ["Ga", 0.5, 0.0, 0.5055], ["Ga", 0.6667, 0.3333, 0.5055], ["Ga", 0.8333, 0.6667, 0.5055], ["Ga", 0.8333, 0.1667, 0.5055], ["N", 0.1667, 0.6667, 0.4913], ["N", 0.3333, 1.0, 0.4913], ["N", 0.1667, 0.1667, 0.4913], ["N", 0.3333, 0.5, 0.4913], ["N", 0.5, 0.8333, 0.4913], ["N", 0.5, 0.3333, 0.4913], ["N", 0.6667, 0.6667, 0.4913], ["N", 0.8333, 1.0, 0.4913], ["N", 0.6667, 0.1667, 0.4913], ["N", 0.8333, 0.5, 0.4913], ["N", 0.0, 0.8333, 0.4913], ["N", 1.0, 0.3333, 0.4913], ["Ga", 0.1667, 0.6667, 0.4481], ["Ga", 0.3333, 1.0, 0.4481], ["Ga", 0.1667, 0.1667, 0.4481], ["Ga", 0.3333, 0.5, 0.4481], ["Ga", 0.5, 0.8333, 0.4481], ["Ga", 0.5, 0.3333, 0.4481], ["Ga", 0.6667, 0.6667, 0.4481], ["Ga", 0.8333, 1.0, 0.4481], ["Ga", 0.6667, 0.1667, 0.4481], ["Ga", 0.8333, 0.5, 0.4481], ["Ga", 0.0, 0.8333, 0.4481], ["Ga", 1.0, 0.3333, 0.4481], ["N", 0.0, 0.5, 0.4339], ["N", 0.1667, 0.8333, 0.4339], ["N", 0.0, 0.0, 0.4339], ["N", 0.1667, 0.3333, 0.4339], ["N", 0.3333, 0.6667, 0.4339], ["N", 0.3333, 0.1667, 0.4339], ["N", 0.5, 0.5, 0.4339], ["N", 0.6667, 0.8333, 0.4339], ["N", 0.5, 0.0, 0.4339], ["N", 0.6667, 0.3333, 0.4339], ["N", 0.8333, 0.6667, 0.4339], ["N", 0.8333, 0.1667, 0.4339], ["Ga", 0.0, 0.5, 0.3906], ["Ga", 0.1667, 0.8333, 0.3906], ["Ga", 0.0, 0.0, 0.3906], ["Ga", 0.1667, 0.3333, 0.3906], ["Ga", 0.3333, 0.6667, 0.3906], ["Ga", 0.3333, 0.1667, 0.3906], ["Ga", 0.5, 0.5, 0.3906], ["Ga", 0.6667, 0.8333, 0.3906], ["Ga", 0.5, 0.0, 0.3906], ["Ga", 0.6667, 0.3333, 0.3906], ["Ga", 0.8333, 0.6667, 0.3906], ["Ga", 0.8333, 0.1667, 0.3906], ["N", 0.1667, 0.6667, 0.3765], ["N", 0.3333, 1.0, 0.3765], ["N", 0.1667, 0.1667, 0.3765], ["N", 0.3333, 0.5, 0.3765], ["N", 0.5, 0.8333, 0.3765], ["N", 0.5, 0.3333, 0.3765], ["N", 0.6667, 0.6667, 0.3765], ["N", 0.8333, 1.0, 0.3765], ["N", 0.6667, 0.1667, 0.3765], ["N", 0.8333, 0.5, 0.3765], ["N", 0.0, 0.8333, 0.3765], ["N", 1.0, 0.3333, 0.3765], ["H", 0.3333, 1.0, 0.3539], ["H", 0.1667, 0.1667, 0.3539], ["H", 0.3333, 0.5, 0.3539], ["H", 0.5, 0.8333, 0.3539], ["H", 0.6667, 0.6667, 0.3539], ["H", 0.6667, 0.1667, 0.3539], ["H", 0.8333, 0.5, 0.3539], ["H", 0.0, 0.8333, 0.3539], ["H", 1.0, 0.3333, 0.3539], ["Ga", 0.9993, 0.5011, 0.0007], ["Ga", 0.1669, 0.8346, 0.0026], ["Ga", 0.0046, 0.0021, 0.0038], ["Ga", 0.169, 0.3361, 0.0002], ["Ga", 0.3343, 0.6683, 0.9999], ["Ga", 0.3328, 0.1666, 0.9995], ["Ga", 0.4994, 0.5034, 0.9976], ["Ga", 0.6669, 0.8361, 0.0009], ["Ga", 0.5006, 0.0032, 0.9986], ["Ga", 0.6688, 0.3362, 0.9978], ["Ga", 0.831, 0.6679, 0.999], ["Ga", 0.8362, 0.175, 0.0003], ["N", 0.1671, 0.6666, 0.0146], ["N", 0.3349, 0.0026, 0.0144], ["N", 0.1706, 0.1703, 0.0152], ["N", 0.3361, 0.5036, 0.014], ["N", 0.5004, 0.837, 0.0136], ["N", 0.5014, 0.3361, 0.0123], ["N", 0.6643, 0.6685, 0.0138], ["N", 0.8349, 0.0052, 0.014], ["N", 0.6681, 0.1707, 0.0135], ["N", 0.8326, 0.5012, 0.0137], ["N", 0.9974, 0.831, 0.0152], ["N", 0.003, 0.3369, 0.0145], ["Ga", 0.1668, 0.6661, 0.0576], ["Ga", 0.3342, 0.0011, 0.0574], ["Ga", 0.1683, 0.168, 0.0579], ["Ga", 0.3344, 0.5007, 0.057], ["Ga", 0.4997, 0.8341, 0.057], ["Ga", 0.5006, 0.3341, 0.0563], ["Ga", 0.6659, 0.6662, 0.057], ["Ga", 0.8331, 0.0009, 0.0575], ["Ga", 0.6666, 0.1675, 0.0568], ["Ga", 0.8327, 0.4999, 0.0569], ["Ga", 0.9989, 0.8319, 0.0579], ["Ga", 0.0007, 0.3339, 0.0575], ["N", 0.0, 0.5, 0.0716], ["N", 0.1667, 0.8333, 0.0716], ["N", 0.0, 0.0, 0.0716], ["N", 0.1667, 0.3333, 0.0716], ["N", 0.3333, 0.6667, 0.0716], ["N", 0.3333, 0.1667, 0.0716], ["N", 0.5, 0.5, 0.0716], ["N", 0.6667, 0.8333, 0.0716], ["N", 0.5, 0.0, 0.0716], ["N", 0.6667, 0.3333, 0.0716], ["N", 0.8333, 0.6667, 0.0716], ["N", 0.8333, 0.1667, 0.0716], ["Ga", 0.0, 0.5, 0.1148], ["Ga", 0.1667, 0.8333, 0.1148], ["Ga", 0.0, 0.0, 0.1148], ["Ga", 0.1667, 0.3333, 0.1148], ["Ga", 0.3333, 0.6667, 0.1148], ["Ga", 0.3333, 0.1667, 0.1148], ["Ga", 0.5, 0.5, 0.1148], ["Ga", 0.6667, 0.8333, 0.1148], ["Ga", 0.5, 0.0, 0.1148], ["Ga", 0.6667, 0.3333, 0.1148], ["Ga", 0.8333, 0.6667, 0.1148], ["Ga", 0.8333, 0.1667, 0.1148], ["N", 0.1667, 0.6667, 0.129], ["N", 0.3333, 1.0, 0.129], ["N", 0.1667, 0.1667, 0.129], ["N", 0.3333, 0.5, 0.129], ["N", 0.5, 0.8333, 0.129], ["N", 0.5, 0.3333, 0.129], ["N", 0.6667, 0.6667, 0.129], ["N", 0.8333, 1.0, 0.129], ["N", 0.6667, 0.1667, 0.129], ["N", 0.8333, 0.5, 0.129], ["N", 0.0, 0.8333, 0.129], ["N", 1.0, 0.3333, 0.129], ["Ga", 0.1667, 0.6667, 0.1723], ["Ga", 0.3333, 1.0, 0.1723], ["Ga", 0.1667, 0.1667, 0.1723], ["Ga", 0.3333, 0.5, 0.1723], ["Ga", 0.5, 0.8333, 0.1723], ["Ga", 0.5, 0.3333, 0.1723], ["Ga", 0.6667, 0.6667, 0.1723], ["Ga", 0.8333, 1.0, 0.1723], ["Ga", 0.6667, 0.1667, 0.1723], ["Ga", 0.8333, 0.5, 0.1723], ["Ga", 0.0, 0.8333, 0.1723], ["Ga", 1.0, 0.3333, 0.1723], ["N", 0.0, 0.5, 0.1864], ["N", 0.1667, 0.8333, 0.1864], ["N", 0.0, 0.0, 0.1864], ["N", 0.1667, 0.3333, 0.1864], ["N", 0.3333, 0.6667, 0.1864], ["N", 0.3333, 0.1667, 0.1864], ["N", 0.5, 0.5, 0.1864], ["N", 0.6667, 0.8333, 0.1864], ["N", 0.5, 0.0, 0.1864], ["N", 0.6667, 0.3333, 0.1864], ["N", 0.8333, 0.6667, 0.1864], ["N", 0.8333, 0.1667, 0.1864], ["Ga", 0.0, 0.5, 0.2297], ["Ga", 0.1667, 0.8333, 0.2297], ["Ga", 0.0, 0.0, 0.2297], ["Ga", 0.1667, 0.3333, 0.2297], ["Ga", 0.3333, 0.6667, 0.2297], ["Ga", 0.3333, 0.1667, 0.2297], ["Ga", 0.5, 0.5, 0.2297], ["Ga", 0.6667, 0.8333, 0.2297], ["Ga", 0.5, 0.0, 0.2297], ["Ga", 0.6667, 0.3333, 0.2297], ["Ga", 0.8333, 0.6667, 0.2297], ["Ga", 0.8333, 0.1667, 0.2297], ["N", 0.1667, 0.6667, 0.2438], ["N", 0.3333, 1.0, 0.2438], ["N", 0.1667, 0.1667, 0.2438], ["N", 0.3333, 0.5, 0.2438], ["N", 0.5, 0.8333, 0.2438], ["N", 0.5, 0.3333, 0.2438], ["N", 0.6667, 0.6667, 0.2438], ["N", 0.8333, 1.0, 0.2438], ["N", 0.6667, 0.1667, 0.2438], ["N", 0.8333, 0.5, 0.2438], ["N", 0.0, 0.8333, 0.2438], ["N", 1.0, 0.3333, 0.2438], ["H", 0.3333, 1.0, 0.2664], ["H", 0.1667, 0.1667, 0.2664], ["H", 0.3333, 0.5, 0.2664], ["H", 0.5, 0.8333, 0.2664], ["H", 0.6667, 0.6667, 0.2664], ["H", 0.6667, 0.1667, 0.2664], ["H", 0.8333, 0.5, 0.2664], ["H", 0.0, 0.8333, 0.2664], ["H", 1.0, 0.3333, 0.2664], ["O", 0.1143, 0.208, 0.7244], ["O", 0.0133, 0.1161, 0.8045], ["Zr", 0.4776, 0.5061, 0.8617], ["O", 0.4931, 0.4993, 0.9558], ["O", 0.1414, 0.2329, 0.857], ["Zr", 0.9308, 0.7309, 0.8812], ["O", 0.329, 0.6755, 0.9589], ["Zr", 0.1633, 0.8372, 0.8086], ["O", 0.4461, 0.3328, 0.8408], ["O", 0.3321, 0.4622, 0.8986], ["O", 0.2391, 0.1607, 0.7703], ["O", 0.4744, 0.4272, 0.7539], ["O", 0.0755, 0.5092, 0.9053], ["O", 0.0347, 0.5173, 0.659], ["Zr", 0.1817, 0.537, 0.6878], ["O", 0.8363, 0.5202, 0.9064], ["O", 0.8261, 0.1683, 0.6634], ["O", 0.6261, 0.3089, 0.6577], ["O", 0.1266, 0.4392, 0.7646], ["O", 0.7266, 0.8857, 0.8014], ["Zr", 0.3747, 0.8004, 0.745], ["O", 0.7169, 0.2973, 0.8459], ["Zr", 0.299, 0.8734, 0.8756], ["O", 0.4815, 0.0671, 0.8676], ["O", 0.2906, 0.0609, 0.8222], ["O", 0.855, 0.1282, 0.7612], ["Zr", 0.8548, 0.017, 0.9424], ["O", 0.2825, 0.9066, 0.7695], ["Zr", 0.1426, 0.4106, 0.8767], ["Zr", 0.5185, 0.8114, 0.8256], ["O", 0.0084, 0.9989, 0.9631], ["Zr", 0.6729, 0.5084, 0.9308], ["O", 0.6133, 0.0286, 0.8224], ["O", 0.8406, 0.6104, 0.8435], ["O", 0.4666, 0.0009, 0.7296], ["Zr", 0.6783, 0.5278, 0.7456], ["O", 0.3843, 0.7063, 0.7858], ["Zr", 0.6484, 0.0243, 0.698], ["O", 0.4928, 0.3257, 0.9134], ["O", 0.694, 0.1988, 0.9079], ["O", 0.1111, 0.8143, 0.8545], ["Zr", 0.8844, 0.4606, 0.8258], ["Zr", 0.9723, 0.0617, 0.8783], ["O", 0.3277, 0.8119, 0.8331], ["O", 0.8547, 0.1871, 0.9585], ["O", 0.6251, 0.61, 0.8962], ["Zr", 0.4693, 0.3072, 0.6811], ["O", 0.273, 0.3874, 0.7978], ["Zr", 0.1661, 0.6707, 0.9366], ["La", 0.8235, 0.4227, 0.6872], ["O", 0.0111, 0.3728, 0.7084], ["O", 0.3682, 0.18, 0.7171], ["Zr", 0.2071, 0.5368, 0.8049], ["Zr", 0.3991, 0.1198, 0.7571], ["Zr", 0.2703, 0.3625, 0.7505], ["Zr", 0.8568, 0.8303, 0.6872], ["O", 0.6823, 0.8612, 0.9595], ["Zr", 0.5079, 0.1558, 0.9288], ["O", 0.9464, 0.895, 0.9099], ["Zr", 0.7993, 0.7524, 0.8162], ["Zr", 0.9045, 0.3313, 0.7495], ["Zr", 0.6777, 0.0754, 0.8714], ["O", 0.1001, 0.7791, 0.9082], ["Zr", 0.1371, 0.9643, 0.9323], ["O", 0.3567, 0.6504, 0.662], ["O", 0.1523, 0.3372, 0.6621], ["O", 0.8405, 0.6719, 0.6622], ["O", 0.0011, 0.4996, 0.9594], ["O", 0.0093, 0.8753, 0.7157], ["O", 0.3196, 0.1405, 0.659], ["O", 0.3217, 0.748, 0.904], ["O", 0.1878, 0.335, 0.9605], ["O", 0.8319, 0.9978, 0.707], ["La", 0.2393, 0.9402, 0.6937], ["O", 0.9989, 0.8548, 0.7964], ["O", 0.9748, 0.2533, 0.9009], ["O", 0.8564, 0.3167, 0.795], ["O", 0.3204, 0.5457, 0.8457], ["O", 0.0724, 0.6232, 0.8021], ["O", 0.5053, 0.0252, 0.9587], ["O", 0.5927, 0.6683, 0.8352], ["O", 0.9018, 0.8765, 0.8551], ["O", 0.2247, 0.7045, 0.716], ["O", 0.3326, 0.5108, 0.7142], ["O", 0.159, 0.8273, 0.962], ["O", 0.5291, 0.8148, 0.7174], ["O", 0.6639, 0.8088, 0.6634], ["Zr", 0.8873, 0.3589, 0.925], ["Zr", 0.2131, 0.2001, 0.8163], ["O", 0.5187, 0.9985, 0.6647], ["O", 0.1672, 0.8104, 0.6573], ["O", 0.8549, 0.1158, 0.8504], ["O", 0.1483, 0.1427, 0.9111], ["O", 0.6906, 0.6796, 0.7159], ["Zr", 0.5146, 0.654, 0.6907], ["La", 0.9826, 0.0051, 0.7549], ["La", 0.5126, 0.7303, 0.9211], ["O", 0.992, 0.0118, 0.6616], ["O", 0.7979, 0.6485, 0.9595], ["O", 0.3195, 0.0151, 0.9101], ["O", 0.8417, 0.4724, 0.742], ["O", 0.742, 0.2089, 0.7178], ["O", 0.7457, 0.6049, 0.7863], ["Zr", 0.5127, 0.1935, 0.8309], ["O", 0.3233, 0.1559, 0.9578], ["O", 0.5435, 0.219, 0.787], ["O", 0.5486, 0.8608, 0.8697], ["O", 0.0467, 0.4435, 0.8413], ["Zr", 0.3099, 0.3168, 0.9325], ["Zr", 0.9974, 0.1822, 0.687], ["Zr", 0.8196, 0.1065, 0.8047], ["O", 0.6248, 0.4039, 0.7096], ["O", 0.7727, 0.9898, 0.9022], ["O", 0.4902, 0.487, 0.6624], ["O", 0.6738, 0.3383, 0.9558]]}, "definitions": "The barrier for holes is the channel's valence edge less the insulator's, and that for electrons is the insulator's conduction edge less the channel's. By our own rule, the glass's valence edge passes over one filled level for every 20 anions, which in oxides usually puts it 0.2 to 0.7 eV under the highest, and with nitrogen can put it further. Its conduction edge passes over up to as many empty levels that are spread over fewer than ten atoms.", "run_times": ["r²SCAN and HSE06 on the channel's crystal (4 atoms): 11 s on 16 vCPUs (Intel Xeon).", "melt, quench and vibrations of the glass with PET-MAD, 6 runs (103 atoms): 1,222 to 3,414 s each on 4 vCPUs (AMD EPYC, Intel Xeon).", "r²SCAN relaxation of the glass in the DFT code, 6 runs (103 atoms): 112 to 885 s each on 16 vCPUs (AMD EPYC, Intel Xeon).", "levels of the glass in the DFT code, once with HSE06 and twice with dielectric-dependent PBE0, 6 runs (103 atoms): 249 to 346 s each on 16 vCPUs (AMD EPYC, Intel Xeon).", "melt and quench of the insulator on the channel with PET-MAD, 10 runs (283 atoms): 774 to 5,680 s each on 16 vCPUs (AMD EPYC, Intel Xeon).", "r²SCAN relaxation of the stack in the DFT code, 10 runs (373 atoms): 333 to 715 s each on 16 vCPUs (AMD EPYC, Intel Xeon)."]}